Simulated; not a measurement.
{"material": "amorphous Hf₀.₇Nd₀.₃O₁.₈₅ on 4H-SiC", "family": "amorphous insulators on GaN and silicon carbide", "design": {"channel": "4H-SiC", "host": "Hf", "guest": "Nd", "share": 0.3, "nitrogen": 0}, "what": "one periodic stack of amorphous Hf₀.₇Nd₀.₃O₁.₈₅ and 4H-SiC(0001), with two interfaces", "formula": "Hf23Nd10C120H24O73Si120", "method": "Quenched from the melt with the learned potential PET-MAD, and partly relaxed in r²SCAN (our DFT code) with the channel's inner planes held. The barriers use this stack's line-up, HSE06 edges for the channel, and dielectric-dependent PBE0 edges for the vibrating glass. The channel is two mirrored halves, whose backs are capped with hydrogen and face each other across a gap.", "check_against_measurements": {"summary": "Barriers for holes were compared with 18 photoemission values from three groups, mostly of simple oxides on GaN. A change of insulator within one group's values was 0.63 eV off, against 1.03 eV for predicting no change, but among the metal oxides alone it was hardly better than predicting no change. Barriers for electrons failed the same check (1.6 eV off, no better than no change), and oxynitrides, the interface's own dipole and the other properties are unchecked.", "properties": {"barrier for holes": {"bar": "missed, with an error in a change of 0.63 eV, where 0.5 was allowed and predicting no change gives 1.03", "least_change_taken_as_resolved": "0.65 eV"}}, "failed": {"barrier for electrons": "an error in a change of 1.63 eV, against a bar of 0.50 and 1.60 for predicting no change"}}, "known_limit": "Against 12 measured cases on GaN and SiC, ten of this method's conduction edges were within about 0.8 eV, as often high as low. MgO's was about 3 eV too low, and that of an oxide of Al and Ti 1.5 eV too high. So a change in the barrier for electrons between insulators was no better than predicting none. Where our DFT code holds a lanthanide's 4f shell in the core, it uses pslibrary's PAW files with an added f projector. That projector was set by agreement with VASP, so a repeat in VASP isn't wholly independent.", "caveats": ["The learned potential treated Nd as La. DFT has Nd with its 4f shell in the core, so the edges leave out any 4f levels.", "By our own rule, a cell is partly crystallised if its cations' strongest Bragg peak is over half a perfect crystal's. Glassy ones have 0.15 to 0.4 of it, and some lie between.", "The hybrid's gaps of these glasses can miss those of real films by about 2 eV either way. Silica's is 9.9 eV against a measured 8.9 (Afanas'ev and Stesmans, 2000), and MgO's barriers on GaN are 2.3 eV for holes and 0.1 for electrons, against a measured 1.2 and 2.8 (Supardan and colleagues, 2019)."], "against_photoemission": "This very pair wasn't compared. In the check's HfO₂ on 4H-SiC, the insulator's conduction edge over the channel's valence edge is 0.23 eV above one group's measured value, and the barrier for holes is 0.57 eV above one group's measured value. This design may miss by another amount.", "quench_ps": 13.8, "partly_crystallised": false, "strongest_bragg_peak_of_the_cations": 0.35, "barriers_ev": {"electrons": 0.277, "holes": 2.428}, "r2scan_gap_at_one_k_point_ev": 2.645, "largest_force_left_ev_angstrom": 0.283, "structure_from_learned_potential": {"lattice_angstrom": [[9.228, 5.328, 0.0], [-9.228, 5.328, 0.0], [0.0, 0.0, 44.779]], "sites_fractional": [["Si", 0.0011, 0.4993, 0.6122], ["Si", 0.1717, 0.8432, 0.6137], ["Si", 0.0062, 0.0044, 0.6139], ["Si", 0.1623, 0.3329, 0.6113], ["Si", 0.3332, 0.6633, 0.6121], ["Si", 0.3412, 0.1723, 0.6107], ["Si", 0.5003, 0.4977, 0.6129], ["Si", 0.663, 0.831, 0.6119], ["Si", 0.5003, 0.0016, 0.6114], ["Si", 0.6719, 0.3349, 0.6109], ["Si", 0.8371, 0.6703, 0.6143], ["Si", 0.8323, 0.1653, 0.6121], ["C", 0.1686, 0.6707, 0.5998], ["C", 0.3354, 0.0029, 0.5975], ["C", 0.1695, 0.1693, 0.5985], ["C", 0.3331, 0.4978, 0.5983], ["C", 0.4981, 0.8321, 0.5978], ["C", 0.5053, 0.3372, 0.5973], ["C", 0.6674, 0.6656, 0.5994], ["C", 0.8348, 0.9984, 0.5994], ["C", 0.6676, 0.1657, 0.5976], ["C", 0.8375, 0.5047, 0.5984], ["C", 0.0026, 0.8366, 0.5992], ["C", 0.998, 0.3326, 0.5973], ["Si", 0.1669, 0.6678, 0.5565], ["Si", 0.3333, 0.0001, 0.5556], ["Si", 0.1667, 0.1668, 0.5559], ["Si", 0.3334, 0.4996, 0.5558], ["Si", 0.4994, 0.833, 0.5557], ["Si", 0.5009, 0.3344, 0.5555], ["Si", 0.6669, 0.6661, 0.5564], ["Si", 0.8338, 0.9995, 0.5564], ["Si", 0.6668, 0.1663, 0.5556], ["Si", 0.8343, 0.5014, 0.5561], ["Si", 0.0003, 0.8338, 0.5565], ["Si", 0.9993, 0.3332, 0.5555], ["C", 0.1667, 0.5, 0.5418], ["C", 0.3333, 0.8333, 0.5418], ["C", 0.1667, 1.0, 0.5418], ["C", 0.3333, 0.3333, 0.5418], ["C", 0.5, 0.6667, 0.5418], ["C", 0.5, 0.1667, 0.5418], ["C", 0.6667, 0.5, 0.5418], ["C", 0.8333, 0.8333, 0.5418], ["C", 0.6667, 1.0, 0.5418], ["C", 0.8333, 0.3333, 0.5418], ["C", 0.0, 0.6667, 0.5418], ["C", 0.0, 0.1667, 0.5418], ["Si", 0.1667, 0.5, 0.4995], ["Si", 0.3333, 0.8333, 0.4995], ["Si", 0.1667, 1.0, 0.4995], ["Si", 0.3333, 0.3333, 0.4995], ["Si", 0.5, 0.6667, 0.4995], ["Si", 0.5, 0.1667, 0.4995], ["Si", 0.6667, 0.5, 0.4995], ["Si", 0.8333, 0.8333, 0.4995], ["Si", 0.6667, 1.0, 0.4995], ["Si", 0.8333, 0.3333, 0.4995], ["Si", 0.0, 0.6667, 0.4995], ["Si", 0.0, 0.1667, 0.4995], ["C", 0.1667, 0.6667, 0.4854], ["C", 0.3333, 0.0, 0.4854], ["C", 0.1667, 0.1667, 0.4854], ["C", 0.3333, 0.5, 0.4854], ["C", 0.5, 0.8333, 0.4854], ["C", 0.5, 0.3333, 0.4854], ["C", 0.6667, 0.6667, 0.4854], ["C", 0.8333, 0.0, 0.4854], ["C", 0.6667, 0.1667, 0.4854], ["C", 0.8333, 0.5, 0.4854], ["C", 0.0, 0.8333, 0.4854], ["C", 0.0, 0.3333, 0.4854], ["Si", 0.1667, 0.6667, 0.4433], ["Si", 0.3333, 0.0, 0.4433], ["Si", 0.1667, 0.1667, 0.4433], ["Si", 0.3333, 0.5, 0.4433], ["Si", 0.5, 0.8333, 0.4433], ["Si", 0.5, 0.3333, 0.4433], ["Si", 0.6667, 0.6667, 0.4433], ["Si", 0.8333, 0.0, 0.4433], ["Si", 0.6667, 0.1667, 0.4433], ["Si", 0.8333, 0.5, 0.4433], ["Si", 0.0, 0.8333, 0.4433], ["Si", 0.0, 0.3333, 0.4433], ["C", 1.0, 0.5, 0.4294], ["C", 0.1667, 0.8333, 0.4294], ["C", 0.0, 0.0, 0.4294], ["C", 0.1667, 0.3333, 0.4294], ["C", 0.3333, 0.6667, 0.4294], ["C", 0.3333, 0.1667, 0.4294], ["C", 0.5, 0.5, 0.4294], ["C", 0.6667, 0.8333, 0.4294], ["C", 0.5, 1.0, 0.4294], ["C", 0.6667, 0.3333, 0.4294], ["C", 0.8333, 0.6667, 0.4294], ["C", 0.8333, 0.1667, 0.4294], ["Si", 1.0, 0.5, 0.3871], ["Si", 0.1667, 0.8333, 0.3871], ["Si", 0.0, 0.0, 0.3871], ["Si", 0.1667, 0.3333, 0.3871], ["Si", 0.3333, 0.6667, 0.3871], ["Si", 0.3333, 0.1667, 0.3871], ["Si", 0.5, 0.5, 0.3871], ["Si", 0.6667, 0.8333, 0.3871], ["Si", 0.5, 1.0, 0.3871], ["Si", 0.6667, 0.3333, 0.3871], ["Si", 0.8333, 0.6667, 0.3871], ["Si", 0.8333, 0.1667, 0.3871], ["C", 0.1667, 0.6667, 0.373], ["C", 0.3333, 0.0, 0.373], ["C", 0.1667, 0.1667, 0.373], ["C", 0.3333, 0.5, 0.373], ["C", 0.5, 0.8333, 0.373], ["C", 0.5, 0.3333, 0.373], ["C", 0.6667, 0.6667, 0.373], ["C", 0.8333, 0.0, 0.373], ["C", 0.6667, 0.1667, 0.373], ["C", 0.8333, 0.5, 0.373], ["C", 0.0, 0.8333, 0.373], ["C", 0.0, 0.3333, 0.373], ["H", 0.1667, 0.6667, 0.3491], ["H", 0.3333, 0.0, 0.3491], ["H", 0.1667, 0.1667, 0.3491], ["H", 0.3333, 0.5, 0.3491], ["H", 0.5, 0.8333, 0.3491], ["H", 0.5, 0.3333, 0.3491], ["H", 0.6667, 0.6667, 0.3491], ["H", 0.8333, 0.0, 0.3491], ["H", 0.6667, 0.1667, 0.3491], ["H", 0.8333, 0.5, 0.3491], ["H", 0.0, 0.8333, 0.3491], ["H", 0.0, 0.3333, 0.3491], ["Si", 0.9957, 0.5019, 0.9984], ["Si", 0.1654, 0.8329, 0.9983], ["Si", 0.9959, 0.0007, 0.9996], ["Si", 0.164, 0.3358, 0.0011], ["Si", 0.3342, 0.667, 0.0008], ["Si", 0.3297, 0.1714, 0.0004], ["Si", 0.4975, 0.5014, 0.9999], ["Si", 0.6632, 0.8362, 0.9998], ["Si", 0.4948, 0.0012, 0.0005], ["Si", 0.6632, 0.3354, 0.0001], ["Si", 0.8298, 0.6694, 0.9994], ["Si", 0.8267, 0.168, 0.0006], ["C", 0.1639, 0.666, 0.0132], ["C", 0.329, 0.0019, 0.0135], ["C", 0.1609, 0.1669, 0.0142], ["C", 0.331, 0.4992, 0.0148], ["C", 0.4989, 0.8362, 0.0144], ["C", 0.4982, 0.3353, 0.0143], ["C", 0.6639, 0.6696, 0.0135], ["C", 0.8307, 0.002, 0.0137], ["C", 0.6624, 0.1681, 0.0143], ["C", 0.8312, 0.503, 0.0134], ["C", 0.9987, 0.8352, 0.013], ["C", 0.9956, 0.3351, 0.0133], ["Si", 0.1658, 0.6664, 0.0557], ["Si", 0.3324, 0.0001, 0.0559], ["Si", 0.1654, 0.1664, 0.0563], ["Si", 0.333, 0.4997, 0.0565], ["Si", 0.5001, 0.8338, 0.0564], ["Si", 0.4998, 0.3337, 0.0562], ["Si", 0.6661, 0.6672, 0.056], ["Si", 0.833, 0.0002, 0.0562], ["Si", 0.6658, 0.1669, 0.0564], ["Si", 0.8333, 0.5009, 0.0559], ["Si", 0.0001, 0.8338, 0.0557], ["Si", 0.9993, 0.334, 0.056], ["C", 0.1667, 0.5, 0.0702], ["C", 0.3333, 0.8333, 0.0702], ["C", 0.1667, 1.0, 0.0702], ["C", 0.3333, 0.3333, 0.0702], ["C", 0.5, 0.6667, 0.0702], ["C", 0.5, 0.1667, 0.0702], ["C", 0.6667, 0.5, 0.0702], ["C", 0.8333, 0.8333, 0.0702], ["C", 0.6667, 1.0, 0.0702], ["C", 0.8333, 0.3333, 0.0702], ["C", 0.0, 0.6667, 0.0702], ["C", 0.0, 0.1667, 0.0702], ["Si", 0.1667, 0.5, 0.1125], ["Si", 0.3333, 0.8333, 0.1125], ["Si", 0.1667, 1.0, 0.1125], ["Si", 0.3333, 0.3333, 0.1125], ["Si", 0.5, 0.6667, 0.1125], ["Si", 0.5, 0.1667, 0.1125], ["Si", 0.6667, 0.5, 0.1125], ["Si", 0.8333, 0.8333, 0.1125], ["Si", 0.6667, 1.0, 0.1125], ["Si", 0.8333, 0.3333, 0.1125], ["Si", 0.0, 0.6667, 0.1125], ["Si", 0.0, 0.1667, 0.1125], ["C", 0.1667, 0.6667, 0.1265], ["C", 0.3333, 0.0, 0.1265], ["C", 0.1667, 0.1667, 0.1265], ["C", 0.3333, 0.5, 0.1265], ["C", 0.5, 0.8333, 0.1265], ["C", 0.5, 0.3333, 0.1265], ["C", 0.6667, 0.6667, 0.1265], ["C", 0.8333, 0.0, 0.1265], ["C", 0.6667, 0.1667, 0.1265], ["C", 0.8333, 0.5, 0.1265], ["C", 0.0, 0.8333, 0.1265], ["C", 0.0, 0.3333, 0.1265], ["Si", 0.1667, 0.6667, 0.1687], ["Si", 0.3333, 0.0, 0.1687], ["Si", 0.1667, 0.1667, 0.1687], ["Si", 0.3333, 0.5, 0.1687], ["Si", 0.5, 0.8333, 0.1687], ["Si", 0.5, 0.3333, 0.1687], ["Si", 0.6667, 0.6667, 0.1687], ["Si", 0.8333, 0.0, 0.1687], ["Si", 0.6667, 0.1667, 0.1687], ["Si", 0.8333, 0.5, 0.1687], ["Si", 0.0, 0.8333, 0.1687], ["Si", 0.0, 0.3333, 0.1687], ["C", 1.0, 0.5, 0.1826], ["C", 0.1667, 0.8333, 0.1826], ["C", 0.0, 0.0, 0.1826], ["C", 0.1667, 0.3333, 0.1826], ["C", 0.3333, 0.6667, 0.1826], ["C", 0.3333, 0.1667, 0.1826], ["C", 0.5, 0.5, 0.1826], ["C", 0.6667, 0.8333, 0.1826], ["C", 0.5, 1.0, 0.1826], ["C", 0.6667, 0.3333, 0.1826], ["C", 0.8333, 0.6667, 0.1826], ["C", 0.8333, 0.1667, 0.1826], ["Si", 1.0, 0.5, 0.2249], ["Si", 0.1667, 0.8333, 0.2249], ["Si", 0.0, 0.0, 0.2249], ["Si", 0.1667, 0.3333, 0.2249], ["Si", 0.3333, 0.6667, 0.2249], ["Si", 0.3333, 0.1667, 0.2249], ["Si", 0.5, 0.5, 0.2249], ["Si", 0.6667, 0.8333, 0.2249], ["Si", 0.5, 1.0, 0.2249], ["Si", 0.6667, 0.3333, 0.2249], ["Si", 0.8333, 0.6667, 0.2249], ["Si", 0.8333, 0.1667, 0.2249], ["C", 0.1667, 0.6667, 0.239], ["C", 0.3333, 0.0, 0.239], ["C", 0.1667, 0.1667, 0.239], ["C", 0.3333, 0.5, 0.239], ["C", 0.5, 0.8333, 0.239], ["C", 0.5, 0.3333, 0.239], ["C", 0.6667, 0.6667, 0.239], ["C", 0.8333, 0.0, 0.239], ["C", 0.6667, 0.1667, 0.239], ["C", 0.8333, 0.5, 0.239], ["C", 0.0, 0.8333, 0.239], ["C", 0.0, 0.3333, 0.239], ["H", 0.1667, 0.6667, 0.2629], ["H", 0.3333, 0.0, 0.2629], ["H", 0.1667, 0.1667, 0.2629], ["H", 0.3333, 0.5, 0.2629], ["H", 0.5, 0.8333, 0.2629], ["H", 0.5, 0.3333, 0.2629], ["H", 0.6667, 0.6667, 0.2629], ["H", 0.8333, 0.0, 0.2629], ["H", 0.6667, 0.1667, 0.2629], ["H", 0.8333, 0.5, 0.2629], ["H", 0.0, 0.8333, 0.2629], ["H", 0.0, 0.3333, 0.2629], ["O", 0.3105, 0.8016, 0.8249], ["Hf", 0.9658, 0.3063, 0.6792], ["O", 0.9978, 0.7226, 0.8422], ["O", 0.9536, 0.3178, 0.9104], ["O", 0.6379, 0.9325, 0.7015], ["O", 0.5056, 0.8215, 0.9076], ["O", 0.2574, 0.0684, 0.7744], ["Hf", 0.5777, 0.6176, 0.743], ["O", 0.4937, 0.9929, 0.6479], ["O", 0.4346, 0.2717, 0.9118], ["O", 0.4863, 0.4833, 0.6502], ["O", 0.6273, 0.6348, 0.7904], ["O", 0.6647, 0.2777, 0.7373], ["O", 0.1519, 0.1886, 0.9139], ["Hf", 0.318, 0.4576, 0.677], ["O", 0.9643, 0.8213, 0.9036], ["O", 0.9603, 0.8901, 0.7842], ["Nd", 0.537, 0.0323, 0.82], ["Hf", 0.8322, 0.674, 0.8704], ["O", 0.3836, 0.1162, 0.7108], ["O", 0.1605, 0.3327, 0.9637], ["O", 0.6796, 0.6927, 0.8994], ["Hf", 0.003, 0.2798, 0.8057], ["O", 0.0258, 0.0164, 0.651], ["O", 0.3753, 0.5731, 0.7616], ["Hf", 0.2635, 0.6359, 0.7318], ["O", 0.1359, 0.2164, 0.7939], ["O", 0.7302, 0.2502, 0.8461], ["O", 0.72, 0.8351, 0.7505], ["O", 0.6717, 0.3387, 0.9637], ["O", 0.4959, 0.9991, 0.9639], ["O", 0.984, 0.9997, 0.9615], ["O", 0.7075, 0.5941, 0.714], ["O", 0.4205, 0.6277, 0.8473], ["Nd", 0.2162, 0.01, 0.9262], ["Hf", 0.6434, 0.4644, 0.7994], ["O", 0.791, 0.4909, 0.8987], ["O", 0.2644, 0.2677, 0.6963], ["Nd", 0.0295, 0.6702, 0.6826], ["O", 0.2781, 0.8713, 0.8985], ["Hf", 0.9948, 0.1845, 0.9359], ["O", 0.868, 0.405, 0.6994], ["O", 0.2656, 0.0148, 0.8428], ["O", 0.8319, 0.0732, 0.7953], ["Hf", 0.2279, 0.4492, 0.862], ["Nd", 0.8178, 0.869, 0.6845], ["O", 0.2781, 0.74, 0.7708], ["Nd", 0.0627, 0.0804, 0.7476], ["Hf", 0.6227, 0.9851, 0.9341], ["O", 0.9411, 0.3294, 0.7663], ["Hf", 0.346, 0.3641, 0.9343], ["O", 0.0086, 0.2634, 0.8518], ["O", 0.6741, 0.852, 0.9623], ["O", 0.0553, 0.9301, 0.7078], ["O", 0.1614, 0.5978, 0.8737], ["Hf", 0.5878, 0.7746, 0.8711], ["O", 0.9843, 0.4948, 0.9611], ["O", 0.4467, 0.6238, 0.7068], ["Hf", 0.2187, 0.067, 0.6791], ["O", 0.931, 0.1504, 0.7105], ["O", 0.7676, 0.8002, 0.8446], ["O", 0.838, 0.1668, 0.6486], ["O", 0.4905, 0.4962, 0.9638], ["Nd", 0.0863, 0.7684, 0.7863], ["O", 0.3486, 0.6654, 0.9653], ["O", 0.6641, 0.9823, 0.8598], ["O", 0.8458, 0.6819, 0.6513], ["O", 0.1791, 0.8679, 0.6508], ["O", 0.6433, 0.8236, 0.6485], ["O", 0.1741, 0.4826, 0.8161], ["Hf", 0.8118, 0.3769, 0.9318], ["O", 0.8253, 0.682, 0.9629], ["O", 0.3186, 0.1854, 0.9646], ["O", 0.0548, 0.6287, 0.7369], ["O", 0.6734, 0.1743, 0.9092], ["O", 0.837, 0.5317, 0.782], ["Nd", 0.7117, 0.0619, 0.7435], ["O", 0.8185, 0.1667, 0.9632], ["Hf", 0.869, 0.4392, 0.7448], ["Nd", 0.2219, 0.6541, 0.9265], ["O", 0.1479, 0.338, 0.6485], ["O", 0.3567, 0.1791, 0.6469], ["O", 0.5157, 0.3969, 0.7594], ["O", 0.565, 0.8394, 0.8039], ["O", 0.307, 0.4845, 0.9045], ["Hf", 0.818, 0.8138, 0.9333], ["O", 0.169, 0.8287, 0.9621], ["O", 0.679, 0.5117, 0.8433], ["O", 0.3093, 0.789, 0.7023], ["O", 0.8207, 0.0127, 0.9136], ["O", 0.0055, 0.4912, 0.6488], ["Hf", 0.766, 0.8549, 0.7995], ["O", 0.3139, 0.3202, 0.8478], ["O", 0.4938, 0.252, 0.8109], ["O", 0.5182, 0.0497, 0.7701], ["Hf", 0.2771, 0.1701, 0.8175], ["Nd", 0.5573, 0.3042, 0.8716], ["Hf", 0.4762, 0.8387, 0.6739], ["O", 0.3392, 0.65, 0.6493], ["Hf", 0.4517, 0.1768, 0.7523], ["O", 0.6806, 0.3347, 0.6467], ["Nd", 0.5956, 0.3609, 0.687], ["Hf", 0.816, 0.1771, 0.8746], ["O", 0.1545, 0.467, 0.702], ["Hf", 0.3646, 0.6626, 0.8015], ["Hf", 0.1943, 0.7924, 0.8593]]}, "structure_after_r2scan": {"lattice_angstrom": [[9.228, 5.328, 0.0], [-9.228, 5.328, 0.0], [0.0, 0.0, 44.779]], "sites_fractional": [["Si", 0.0025, 0.5013, 0.6127], ["Si", 0.171, 0.8409, 0.6137], ["Si", 0.0085, 0.0055, 0.6126], ["Si", 0.1652, 0.3346, 0.6116], ["Si", 0.3354, 0.6639, 0.6122], ["Si", 0.3425, 0.1706, 0.6102], ["Si", 0.5019, 0.4965, 0.6123], ["Si", 0.6634, 0.8314, 0.6122], ["Si", 0.4995, 0.9988, 0.6118], ["Si", 0.6726, 0.3343, 0.6116], ["Si", 0.8364, 0.6705, 0.6143], ["Si", 0.8351, 0.1653, 0.613], ["C", 0.1699, 0.6704, 0.5999], ["C", 0.3353, 0.0009, 0.5974], ["C", 0.1721, 0.1711, 0.5982], ["C", 0.3347, 0.4983, 0.5981], ["C", 0.4994, 0.832, 0.5976], ["C", 0.5065, 0.3358, 0.5971], ["C", 0.6677, 0.6663, 0.5993], ["C", 0.8358, 0.9988, 0.5994], ["C", 0.6688, 0.1647, 0.5985], ["C", 0.8378, 0.5044, 0.5987], ["C", 0.003, 0.8361, 0.599], ["C", 0.9993, 0.3334, 0.598], ["Si", 0.1672, 0.6678, 0.5566], ["Si", 0.3332, 0.9995, 0.5556], ["Si", 0.1675, 0.1675, 0.5558], ["Si", 0.3336, 0.4995, 0.5559], ["Si", 0.4995, 0.8328, 0.5557], ["Si", 0.5013, 0.334, 0.5555], ["Si", 0.6669, 0.6663, 0.5564], ["Si", 0.8337, 0.9995, 0.5564], ["Si", 0.6671, 0.166, 0.5561], ["Si", 0.8343, 0.5013, 0.5563], ["Si", 0.0004, 0.8335, 0.5564], ["Si", 0.9993, 0.3332, 0.5559], ["C", 0.1667, 0.5, 0.5418], ["C", 0.3333, 0.8333, 0.5418], ["C", 0.1667, 1.0, 0.5418], ["C", 0.3333, 0.3333, 0.5418], ["C", 0.5, 0.6667, 0.5418], ["C", 0.5, 0.1667, 0.5418], ["C", 0.6667, 0.5, 0.5418], ["C", 0.8333, 0.8333, 0.5418], ["C", 0.6667, 1.0, 0.5418], ["C", 0.8333, 0.3333, 0.5418], ["C", 0.0, 0.6667, 0.5418], ["C", 0.0, 0.1667, 0.5418], ["Si", 0.1667, 0.5, 0.4995], ["Si", 0.3333, 0.8333, 0.4995], ["Si", 0.1667, 1.0, 0.4995], ["Si", 0.3333, 0.3333, 0.4995], ["Si", 0.5, 0.6667, 0.4995], ["Si", 0.5, 0.1667, 0.4995], ["Si", 0.6667, 0.5, 0.4995], ["Si", 0.8333, 0.8333, 0.4995], ["Si", 0.6667, 1.0, 0.4995], ["Si", 0.8333, 0.3333, 0.4995], ["Si", 0.0, 0.6667, 0.4995], ["Si", 0.0, 0.1667, 0.4995], ["C", 0.1667, 0.6667, 0.4854], ["C", 0.3333, 0.0, 0.4854], ["C", 0.1667, 0.1667, 0.4854], ["C", 0.3333, 0.5, 0.4854], ["C", 0.5, 0.8333, 0.4854], ["C", 0.5, 0.3333, 0.4854], ["C", 0.6667, 0.6667, 0.4854], ["C", 0.8333, 0.0, 0.4854], ["C", 0.6667, 0.1667, 0.4854], ["C", 0.8333, 0.5, 0.4854], ["C", 0.0, 0.8333, 0.4854], ["C", 0.0, 0.3333, 0.4854], ["Si", 0.1667, 0.6667, 0.4433], ["Si", 0.3333, 0.0, 0.4433], ["Si", 0.1667, 0.1667, 0.4433], ["Si", 0.3333, 0.5, 0.4433], ["Si", 0.5, 0.8333, 0.4433], ["Si", 0.5, 0.3333, 0.4433], ["Si", 0.6667, 0.6667, 0.4433], ["Si", 0.8333, 0.0, 0.4433], ["Si", 0.6667, 0.1667, 0.4433], ["Si", 0.8333, 0.5, 0.4433], ["Si", 0.0, 0.8333, 0.4433], ["Si", 0.0, 0.3333, 0.4433], ["C", 1.0, 0.5, 0.4294], ["C", 0.1667, 0.8333, 0.4294], ["C", 0.0, 0.0, 0.4294], ["C", 0.1667, 0.3333, 0.4294], ["C", 0.3333, 0.6667, 0.4294], ["C", 0.3333, 0.1667, 0.4294], ["C", 0.5, 0.5, 0.4294], ["C", 0.6667, 0.8333, 0.4294], ["C", 0.5, 1.0, 0.4294], ["C", 0.6667, 0.3333, 0.4294], ["C", 0.8333, 0.6667, 0.4294], ["C", 0.8333, 0.1667, 0.4294], ["Si", 1.0, 0.5, 0.3871], ["Si", 0.1667, 0.8333, 0.3871], ["Si", 0.0, 0.0, 0.3871], ["Si", 0.1667, 0.3333, 0.3871], ["Si", 0.3333, 0.6667, 0.3871], ["Si", 0.3333, 0.1667, 0.3871], ["Si", 0.5, 0.5, 0.3871], ["Si", 0.6667, 0.8333, 0.3871], ["Si", 0.5, 1.0, 0.3871], ["Si", 0.6667, 0.3333, 0.3871], ["Si", 0.8333, 0.6667, 0.3871], ["Si", 0.8333, 0.1667, 0.3871], ["C", 0.1667, 0.6667, 0.373], ["C", 0.3333, 0.0, 0.373], ["C", 0.1667, 0.1667, 0.373], ["C", 0.3333, 0.5, 0.373], ["C", 0.5, 0.8333, 0.373], ["C", 0.5, 0.3333, 0.373], ["C", 0.6667, 0.6667, 0.373], ["C", 0.8333, 0.0, 0.373], ["C", 0.6667, 0.1667, 0.373], ["C", 0.8333, 0.5, 0.373], ["C", 0.0, 0.8333, 0.373], ["C", 0.0, 0.3333, 0.373], ["H", 0.1667, 0.6667, 0.3491], ["H", 0.3333, 0.0, 0.3491], ["H", 0.1667, 0.1667, 0.3491], ["H", 0.3333, 0.5, 0.3491], ["H", 0.5, 0.8333, 0.3491], ["H", 0.5, 0.3333, 0.3491], ["H", 0.6667, 0.6667, 0.3491], ["H", 0.8333, 0.0, 0.3491], ["H", 0.6667, 0.1667, 0.3491], ["H", 0.8333, 0.5, 0.3491], ["H", 0.0, 0.8333, 0.3491], ["H", 0.0, 0.3333, 0.3491], ["Si", 0.997, 0.4996, 0.998], ["Si", 0.1651, 0.8295, 0.9981], ["Si", 0.996, 0.9971, 0.9997], ["Si", 0.1645, 0.333, 0.0006], ["Si", 0.3344, 0.6651, 0.0], ["Si", 0.329, 0.167, 0.0002], ["Si", 0.4963, 0.4974, 0.9992], ["Si", 0.6628, 0.8331, 0.9999], ["Si", 0.4949, 0.9988, 0.0005], ["Si", 0.6632, 0.3323, 0.9999], ["Si", 0.8295, 0.6662, 0.9995], ["Si", 0.8267, 0.1656, 0.0004], ["C", 0.1643, 0.6638, 0.0129], ["C", 0.3289, 0.9989, 0.0133], ["C", 0.1612, 0.1646, 0.014], ["C", 0.331, 0.4974, 0.0143], ["C", 0.4986, 0.8339, 0.0142], ["C", 0.4978, 0.3323, 0.0138], ["C", 0.6629, 0.6661, 0.0132], ["C", 0.8308, 0.9997, 0.0134], ["C", 0.6625, 0.1658, 0.0142], ["C", 0.8317, 0.5003, 0.013], ["C", 0.9985, 0.8321, 0.0129], ["C", 0.9962, 0.3329, 0.0129], ["Si", 0.1658, 0.6658, 0.0555], ["Si", 0.3324, 0.9996, 0.0558], ["Si", 0.1654, 0.166, 0.0562], ["Si", 0.333, 0.4993, 0.0562], ["Si", 0.4999, 0.8333, 0.0562], ["Si", 0.4997, 0.3331, 0.056], ["Si", 0.6656, 0.6664, 0.0558], ["Si", 0.833, 0.9999, 0.0561], ["Si", 0.6658, 0.1664, 0.0563], ["Si", 0.8335, 0.5004, 0.0557], ["Si", 0.0001, 0.8333, 0.0557], ["Si", 0.9994, 0.3336, 0.0559], ["C", 0.1667, 0.5, 0.0702], ["C", 0.3333, 0.8333, 0.0702], ["C", 0.1667, 1.0, 0.0702], ["C", 0.3333, 0.3333, 0.0702], ["C", 0.5, 0.6667, 0.0702], ["C", 0.5, 0.1667, 0.0702], ["C", 0.6667, 0.5, 0.0702], ["C", 0.8333, 0.8333, 0.0702], ["C", 0.6667, 1.0, 0.0702], ["C", 0.8333, 0.3333, 0.0702], ["C", 0.0, 0.6667, 0.0702], ["C", 0.0, 0.1667, 0.0702], ["Si", 0.1667, 0.5, 0.1125], ["Si", 0.3333, 0.8333, 0.1125], ["Si", 0.1667, 1.0, 0.1125], ["Si", 0.3333, 0.3333, 0.1125], ["Si", 0.5, 0.6667, 0.1125], ["Si", 0.5, 0.1667, 0.1125], ["Si", 0.6667, 0.5, 0.1125], ["Si", 0.8333, 0.8333, 0.1125], ["Si", 0.6667, 1.0, 0.1125], ["Si", 0.8333, 0.3333, 0.1125], ["Si", 0.0, 0.6667, 0.1125], ["Si", 0.0, 0.1667, 0.1125], ["C", 0.1667, 0.6667, 0.1265], ["C", 0.3333, 0.0, 0.1265], ["C", 0.1667, 0.1667, 0.1265], ["C", 0.3333, 0.5, 0.1265], ["C", 0.5, 0.8333, 0.1265], ["C", 0.5, 0.3333, 0.1265], ["C", 0.6667, 0.6667, 0.1265], ["C", 0.8333, 0.0, 0.1265], ["C", 0.6667, 0.1667, 0.1265], ["C", 0.8333, 0.5, 0.1265], ["C", 0.0, 0.8333, 0.1265], ["C", 0.0, 0.3333, 0.1265], ["Si", 0.1667, 0.6667, 0.1687], ["Si", 0.3333, 0.0, 0.1687], ["Si", 0.1667, 0.1667, 0.1687], ["Si", 0.3333, 0.5, 0.1687], ["Si", 0.5, 0.8333, 0.1687], ["Si", 0.5, 0.3333, 0.1687], ["Si", 0.6667, 0.6667, 0.1687], ["Si", 0.8333, 0.0, 0.1687], ["Si", 0.6667, 0.1667, 0.1687], ["Si", 0.8333, 0.5, 0.1687], ["Si", 0.0, 0.8333, 0.1687], ["Si", 0.0, 0.3333, 0.1687], ["C", 1.0, 0.5, 0.1826], ["C", 0.1667, 0.8333, 0.1826], ["C", 0.0, 0.0, 0.1826], ["C", 0.1667, 0.3333, 0.1826], ["C", 0.3333, 0.6667, 0.1826], ["C", 0.3333, 0.1667, 0.1826], ["C", 0.5, 0.5, 0.1826], ["C", 0.6667, 0.8333, 0.1826], ["C", 0.5, 1.0, 0.1826], ["C", 0.6667, 0.3333, 0.1826], ["C", 0.8333, 0.6667, 0.1826], ["C", 0.8333, 0.1667, 0.1826], ["Si", 1.0, 0.5, 0.2249], ["Si", 0.1667, 0.8333, 0.2249], ["Si", 0.0, 0.0, 0.2249], ["Si", 0.1667, 0.3333, 0.2249], ["Si", 0.3333, 0.6667, 0.2249], ["Si", 0.3333, 0.1667, 0.2249], ["Si", 0.5, 0.5, 0.2249], ["Si", 0.6667, 0.8333, 0.2249], ["Si", 0.5, 1.0, 0.2249], ["Si", 0.6667, 0.3333, 0.2249], ["Si", 0.8333, 0.6667, 0.2249], ["Si", 0.8333, 0.1667, 0.2249], ["C", 0.1667, 0.6667, 0.239], ["C", 0.3333, 0.0, 0.239], ["C", 0.1667, 0.1667, 0.239], ["C", 0.3333, 0.5, 0.239], ["C", 0.5, 0.8333, 0.239], ["C", 0.5, 0.3333, 0.239], ["C", 0.6667, 0.6667, 0.239], ["C", 0.8333, 0.0, 0.239], ["C", 0.6667, 0.1667, 0.239], ["C", 0.8333, 0.5, 0.239], ["C", 0.0, 0.8333, 0.239], ["C", 0.0, 0.3333, 0.239], ["H", 0.1667, 0.6667, 0.2629], ["H", 0.3333, 0.0, 0.2629], ["H", 0.1667, 0.1667, 0.2629], ["H", 0.3333, 0.5, 0.2629], ["H", 0.5, 0.8333, 0.2629], ["H", 0.5, 0.3333, 0.2629], ["H", 0.6667, 0.6667, 0.2629], ["H", 0.8333, 0.0, 0.2629], ["H", 0.6667, 0.1667, 0.2629], ["H", 0.8333, 0.5, 0.2629], ["H", 0.0, 0.8333, 0.2629], ["H", 0.0, 0.3333, 0.2629], ["O", 0.3448, 0.7953, 0.8316], ["Hf", 0.9784, 0.3214, 0.6796], ["O", 0.9912, 0.6915, 0.8435], ["O", 0.9545, 0.3061, 0.9093], ["O", 0.6376, 0.9589, 0.7016], ["O", 0.4985, 0.8132, 0.907], ["O", 0.2428, 0.0385, 0.7724], ["Hf", 0.5978, 0.6398, 0.7396], ["O", 0.486, 0.9818, 0.6481], ["O", 0.4205, 0.2458, 0.9104], ["O", 0.4893, 0.4776, 0.6492], ["O", 0.6286, 0.6305, 0.7876], ["O", 0.6468, 0.2508, 0.7311], ["O", 0.1461, 0.1748, 0.9135], ["Hf", 0.3315, 0.4677, 0.6768], ["O", 0.9627, 0.8137, 0.9042], ["O", 0.9415, 0.857, 0.7859], ["Nd", 0.5343, 0.0217, 0.8205], ["Hf", 0.8306, 0.6596, 0.8719], ["O", 0.3718, 0.092, 0.7079], ["O", 0.1604, 0.3258, 0.9632], ["O", 0.6763, 0.6822, 0.9004], ["Hf", 0.0067, 0.2748, 0.8021], ["O", 0.0327, 0.0252, 0.6494], ["O", 0.3909, 0.5957, 0.7578], ["Hf", 0.2364, 0.6301, 0.7347], ["O", 0.1385, 0.2077, 0.7899], ["O", 0.7185, 0.2252, 0.8477], ["O", 0.7508, 0.8459, 0.7413], ["O", 0.6732, 0.3337, 0.9634], ["O", 0.4971, 0.9966, 0.9638], ["O", 0.9839, 0.9925, 0.9614], ["O", 0.7031, 0.5405, 0.7233], ["O", 0.4265, 0.6035, 0.8457], ["Nd", 0.2084, 0.9981, 0.9267], ["Hf", 0.6217, 0.4475, 0.8016], ["O", 0.7903, 0.4781, 0.8991], ["O", 0.2984, 0.2808, 0.6936], ["Nd", 0.0051, 0.6725, 0.6829], ["O", 0.2659, 0.8563, 0.8992], ["Hf", 0.9943, 0.176, 0.9361], ["O", 0.8794, 0.4142, 0.7], ["O", 0.2367, 0.9761, 0.8373], ["O", 0.8464, 0.0598, 0.7913], ["Hf", 0.2252, 0.4326, 0.861], ["Nd", 0.8335, 0.9354, 0.6823], ["O", 0.2533, 0.7186, 0.7764], ["Nd", 0.0348, 0.033, 0.7505], ["Hf", 0.6188, 0.9752, 0.9343], ["O", 0.9116, 0.3228, 0.7665], ["Hf", 0.345, 0.3492, 0.9335], ["O", 0.9991, 0.2517, 0.8483], ["O", 0.6732, 0.847, 0.9623], ["O", 0.0419, 0.9216, 0.7051], ["O", 0.1625, 0.5837, 0.8736], ["Hf", 0.5781, 0.7554, 0.8722], ["O", 0.9893, 0.4909, 0.9601], ["O", 0.4888, 0.6391, 0.7017], ["Hf", 0.2134, 0.0587, 0.6778], ["O", 0.9395, 0.1553, 0.7101], ["O", 0.767, 0.7871, 0.8459], ["O", 0.8493, 0.1646, 0.65], ["O", 0.4875, 0.4861, 0.9629], ["Nd", 0.0496, 0.7252, 0.7907], ["O", 0.3505, 0.6655, 0.9645], ["O", 0.6682, 0.9615, 0.8574], ["O", 0.8448, 0.6832, 0.651], ["O", 0.173, 0.8614, 0.6511], ["O", 0.6456, 0.8307, 0.6488], ["O", 0.1797, 0.4717, 0.8141], ["Hf", 0.8123, 0.3626, 0.9324], ["O", 0.8244, 0.6756, 0.9629], ["O", 0.3157, 0.174, 0.9641], ["O", 0.0343, 0.6232, 0.739], ["O", 0.6724, 0.1629, 0.9087], ["O", 0.8138, 0.5082, 0.7853], ["Nd", 0.7248, 0.0739, 0.745], ["O", 0.8182, 0.1649, 0.9628], ["Hf", 0.8293, 0.4366, 0.7426], ["Nd", 0.2188, 0.6435, 0.9262], ["O", 0.1553, 0.3443, 0.6489], ["O", 0.3586, 0.1716, 0.6465], ["O", 0.4849, 0.34, 0.7671], ["O", 0.5706, 0.8387, 0.7988], ["O", 0.3082, 0.4733, 0.9035], ["Hf", 0.816, 0.8064, 0.9338], ["O", 0.1676, 0.8228, 0.9618], ["O", 0.6673, 0.5034, 0.8455], ["O", 0.3048, 0.7779, 0.7047], ["O", 0.817, 0.0032, 0.9135], ["O", 0.0096, 0.4997, 0.6495], ["Hf", 0.7613, 0.8437, 0.8035], ["O", 0.2902, 0.2922, 0.8464], ["O", 0.4905, 0.2325, 0.8196], ["O", 0.5243, 0.0458, 0.7712], ["Hf", 0.2728, 0.151, 0.8156], ["Nd", 0.57, 0.2964, 0.8728], ["Hf", 0.4763, 0.8359, 0.6759], ["O", 0.3439, 0.6507, 0.6492], ["Hf", 0.4366, 0.1447, 0.7502], ["O", 0.6817, 0.3335, 0.6474], ["Nd", 0.5605, 0.3294, 0.6853], ["Hf", 0.8156, 0.1574, 0.8741], ["O", 0.1673, 0.4662, 0.7037], ["Hf", 0.3713, 0.6564, 0.8011], ["Hf", 0.1966, 0.7789, 0.8597]]}, "definitions": "The barrier for holes is the channel's valence edge less the insulator's, and that for electrons is the insulator's conduction edge less the channel's. By our own rule, the glass's valence edge passes over one filled level for every 20 anions, which in oxides usually puts it 0.2 to 0.7 eV under the highest, and with nitrogen can put it further. Its conduction edge passes over up to as many empty levels that are spread over fewer than ten atoms.", "run_times": ["r²SCAN and HSE06 on the channel's crystal in our DFT code (8 atoms): 8 s on 16 vCPUs (Intel Xeon).", "melt, quench and vibrations of the glass with PET-MAD, 6 runs (97 atoms): 1,496 to 2,676 s each on 4 vCPUs (AMD EPYC).", "r²SCAN relaxation of the glass in our DFT code, 6 runs (97 atoms): 206 to 702 s each on 16 vCPUs (AMD EPYC, Intel Xeon).", "levels of the glass in our DFT code, once with HSE06 and twice with dielectric-dependent PBE0, 6 runs (97 atoms): 371 to 950 s each on 16 vCPUs (AMD EPYC, Intel Xeon).", "melt and quench of the insulator on the channel with PET-MAD, 10 runs (274 atoms): 667 to 1,677 s each on 16 vCPUs (AMD EPYC, Intel Xeon).", "r²SCAN relaxation of the stack in our DFT code, 10 runs (370 atoms): 301 to 1,087 s each on 16 vCPUs (AMD EPYC, Intel Xeon)."]}